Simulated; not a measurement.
{"formula": "Mg2CdPuO6", "space_group": "R3", "property": "electric field gradients and quadrupole couplings", "method": {"name": "r²SCAN+U (U = 1 eV on Pu)", "program": "dft", "known_error": "In our tests on 74 crystals, none a known magnet or with a U, 83 quadrupole couplings lay typically 10% from the measured ones, but small ones can be far off, and in four salts with nearly degenerate d orbitals Fe's Mössbauer splittings were mostly 1.6 to 3 times too large."}, "notes": ["The gradients are for atoms at rest. Vzz is the tensor's principal value of largest size. A coupling is the size of eQVzz/h, for the isotope's tabulated quadrupole moment Q (Stone, IAEA, INDC(NDS)-0833, 2021). A site's number counts its element's sites in the structure's order.", "Spin–orbit coupling is left out, which can move the gradients at and beside Pu. In our tests it moved some heavy elements' by next to nothing, and Bi's in Bi₂Se₃ by over half.", "The gradients are those of the magnetic state, whose order, uneven filling of the orbitals or slight distortion can give a site a gradient or an asymmetry that the structure's symmetry forbids. Where it makes a site's atoms differ, the largest is given. An NQR line leaves out the hyperfine field of that order, which would split it.", "The remaining notes are on the crystal's structure and ground state.", "With spin–orbit coupling a gap in r²SCAN+U is usually too narrow, so it needn't be nearer the real one than the gap without.", "r²SCAN+U can choose the wrong magnetic order, or give one to a crystal that really has none."], "caution": "The crystal's structure or ground state is in some doubt; see the notes after the results.", "structure": {"cell": {"a": 5.388, "c": 14.556}, "sites": [["Mg", "3a", 0, 0, 0], ["Mg", "3a", 0, 0, 0.4867], ["Cd", "3a", 0, 0, 0.2079], ["Pu", "3a", 0, 0, 0.6929], ["O", "9b", 0.0162, 0.3502, 0.7598], ["O", "9b", 0.0284, 0.634, 0.2666]], "relaxed_in": "r²SCAN+U (U = 1 eV on Pu)", "starting_structure": "a calculated one from the Alexandria database"}, "values": {"sites": {"Mg1": {"Vzz_1e21_V_per_m2": 0.37, "asymmetry": 0.0, "Vzz_axis": "along c", "isotope": "25Mg", "quadrupole_coupling_size_MHz": 1.77, "highest_NQR_line_MHz": 0.53}, "Mg2": {"Vzz_1e21_V_per_m2": 0.72, "asymmetry": 0.0, "Vzz_axis": "along c", "isotope": "25Mg", "quadrupole_coupling_size_MHz": 3.49, "highest_NQR_line_MHz": 1.05}, "Cd": {"Vzz_1e21_V_per_m2": 4.31, "asymmetry": 0.0}, "Pu": {"Vzz_1e21_V_per_m2": null}, "O1": {"Vzz_1e21_V_per_m2": 3.86, "asymmetry": 0.31, "isotope": "17O", "quadrupole_coupling_size_MHz": 2.39, "highest_NQR_line_MHz": 0.703}, "O2": {"Vzz_1e21_V_per_m2": 3.88, "asymmetry": 0.1, "isotope": "17O", "quadrupole_coupling_size_MHz": 2.4, "highest_NQR_line_MHz": 0.718}}}, "ground_state": {"method": "r²SCAN+U", "program": "dft", "energy_above_hull_meV_per_atom": 88, "magnetic_order": "ferromagnetic"}, "notes_on_the_results": {"notes": ["In 10²¹ V/m², Vzz comes out as +19.0 (asymmetry 0.00) at Pu. That isn't given as a value, since the f shell may be partly filled, and this calculation can't be relied on for which of its orbitals are filled.", "The remaining notes are on the crystal's structure and ground state.", "The ground state's moments on plutonium are the spins alone, without the orbital moments that spin–orbit coupling brings. The real moments on plutonium, and their order, may be quite different, or they may vanish.", "The electrons with a U may settle in several states, and this is the lowest that a search found in this cell."]}, "run_times": {"this_property": ["r²SCAN+U single point with electric field gradients (10 atoms, 392 k-points, spin-polarised): 26 s on 16 vCPUs (Intel Xeon)."]}}